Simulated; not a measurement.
{"formula": "Ba2ZrS4", "space_group": "I4/mmm", "property": "point defect", "of": {"defect": "S vacancy", "site": ["S", "4e", 0, 0, 0.1636]}, "method": {"name": "r²SCAN+rVV10 supercell at one k-point, searched from several starting structures in PBEsol, corrected for its size, and set against HSE06's band edges", "program": "VASP 6.6.1, with our DFT code for the band edges and the permittivity, and pydefect 0.10.1 for the correction", "known_error": "Seven anion vacancies' levels were 0.6 eV from measured ones on average; formation energies were 0.5 eV off for Schottky and Frenkel pairs, nearly all in halides, and a like calculation of neutral oxygen vacancies was 0.8 eV off."}, "notes": ["Charges from +2 to 0 were calculated, in a supercell of 56 atoms whose images lie 9.9 Å apart. There, at one mean-value k-point, away from Γ, VASP relaxed seven defect structures with PBEsol, and then, with r²SCAN+rVV10, the best at each charge that the defect held. A relaxation stops, often at its first step in the second functional, once it is predicted to gain under 4 meV more in the first or 8 meV in the second, and that gain is counted. One that runs out of steps may have up to 50 meV left. The size correction (after Kumagai and Oba) uses a static permittivity of 17 to 47 by axis. Of two sites it is on the one that is lowest at a charge of +2, by 0.76 eV in PBEsol. Its other charges were started only there, and on another site its levels may differ."], "caution": "Some of these results are doubtful; see the notes after them.", "values": {"host_band_gap_eV": 1.36, "stable_charges": [2, 1, 0], "further_charges_may_be_stable": true, "transition_levels": [{"charges": "+2/+1", "above_valence_band_eV": 1.34, "below_conduction_band_eV": 0.01, "kind": "shallow donor"}, {"charges": "+1/0", "above_valence_band_eV": 1.35, "below_conduction_band_eV": 0.0, "kind": "shallow donor"}], "formation_energy_with_fermi_level_at_valence_band_top_eV": {"+2": -2.75, "+1": -1.41, "0": -0.06}, "formation_energy_with_fermi_level_in_mid_gap_eV": -1.4, "growth_for_these_energies": {"favours_the_defect": "most", "chemical_potentials_from_elements_at_0_K_eV": {"S": -2.06}, "in_equilibrium_with": ["solid BaS from the Materials Project", "solid Ba₃Zr₂S₆ (structure by analogy)"]}, "opposite_growth": {"chemical_potentials_from_elements_at_0_K_eV": {"S": -0.18}, "in_equilibrium_with": ["solid Ba₃Zr₂S₇ from the Materials Project", "solid BaS₃ from the Materials Project"], "adds_to_formation_energy_eV": 1.88}}, "structure": {"cell": {"a": 4.959, "c": 15.761}, "sites": [["Ba", "4e", 0, 0, 0.3582], ["Zr", "2a", 0, 0, 0], ["S", "4c", 0, 0.5, 0], ["S", "4e", 0, 0, 0.1636]], "relaxed_in": "r²SCAN+rVV10", "starting_structure": "a calculated one from the Materials Project"}, "ground_state": {"method": "r²SCAN+rVV10", "program": "our DFT code", "energy_above_hull_meV_per_atom": 0, "magnetic_order": "none"}, "notes_on_the_results": {"notes": ["The perfect crystal gains by a distortion that a defect or a carrier set off in another calculation, so it is probably unstable at 0 K, and these numbers are for the undistorted form.", "Aligned by the mean electrostatic potential, HSE06's valence-band top lies 0.35 eV below r²SCAN+rVV10's, and its conduction-band bottom 0.12 eV above r²SCAN+rVV10's, whose gap is 0.89 eV with the supercell's settings. Unless it is said below, a deep level stays put while those edges move, so its depth changes by that edge's shift.", "The level (+2/+1) is shallow: no deeper state of its electron was found by a search that began in PBEsol, and a hydrogen-like model with a calculated band mass of 0.29 free-electron masses binds it by roughly 0.014 eV. The level (+1/0) is shallow: no deeper state of its electron was found by a search that began in PBEsol, and a hydrogen-like model with a calculated band mass of 0.29 free-electron masses binds it by under 0.01 eV.", "At a charge of +2, its nearest Zr (at first 2.58 Å away) moves about 0.35 Å outwards, and its nearest Ba (at first 3.07 Å away) moves about 0.15 Å outwards.", "No run was made at a negative charge, since the search stops where PBEsol shows no level of the defect's own for more electrons, so such a state isn't ruled out.", "When neutral it costs about nothing, so it mixes freely with the host.", "The remaining notes are on the crystal's structure and ground state.", "At its size, the gap in r²SCAN+rVV10 is typically 20 to 40% too narrow, by our tests, and can be under half the real one."]}, "run_times": {"this_property": ["Our DFT code, r²SCAN single point, 2 runs (7 atoms): 6 s (75 k-points) and 11 s (243 k-points) on 4 vCPUs (AMD EPYC).", "Our DFT code, r²SCAN single point with band energies, 3 runs (7 atoms, 147 k-points): from 7 s (bands at 4 k-points) to 12 s (bands at 66 k-points) on 4 vCPUs (AMD EPYC), summing to 28 s.", "Our DFT code, HSE06 single point with band energies (7 atoms, 72 k-points, bands at 1 k-point): 32 s on 16 vCPUs (AMD EPYC).", "Our DFT code, r²SCAN DFPT Γ-point phonons, permittivity and Born charges with their ground state (7 atoms, 147 k-points, 1,176-point k-mesh for the density and further k-points of its own for the field's response): 52 s on 16 vCPUs (AMD EPYC).", "Our DFT code, r²SCAN DFPT Γ-point phonons with their ground state (7 atoms, 512 k-points): 44 s on 16 vCPUs (AMD EPYC).", "pydefect, finite-size charge corrections, 7 runs: 2 to 3 s each on 4 vCPUs, summing to 17 s.", "Its runs, timed or not, include those on the perfect crystal, and any on an element, but not those behind its hull of competing phases."]}}